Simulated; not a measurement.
{"formula": "La2Zn7Sn", "space_group": "P-4m2", "property": "relaxed structure and formation energy", "method": {"name": "r²SCAN", "program": "dft", "known_error": "On alloys and other crystals with few anions or none in our tests, it missed measured formation enthalpies by 0.05 eV per atom and volumes by 1.5% on average. Its competing phases and elements may have used any of our builds. Put on one zero, their energies agreed within 0.13 meV per atom in nine of ten, but about one magnetic run in fifty ended in another state."}, "notes": ["A learned potential took the relaxation's first steps, and DFT finished it. No distortion of lower symmetry was looked for, except any that an order of spins or orbitals brings, so the crystal may be unstable against one.", "The values with spin–orbit coupling rest on a further run, with no atom moved. All the others leave it out.", "The hull is built from a list of measured and predicted phases of these elements, in the same method. Most of those were relaxed by a learned potential and then loosely by DFT, which in a few left the potential's cell as it was.", "The states at the Fermi level are averaged over about 0.1 eV.", "A label such as Zn1 counts that element's sites, in the structure's order.", "The formation energy is relative to double hcp La, hcp Zn and grey Sn.", "Our list of phases has no other structure of this formula, so none was compared.", "r²SCAN puts grey tin, the reference for Sn, about 0.1 eV per atom too far below white tin, the metal (against the real difference in Mehl et al., arXiv:2010.07168). So a metal's formation energy can be about 0.1 eV too high for each Sn atom, as our fit to measured intermetallics also finds, with a wide scatter. That changes its energy above the hull only where elemental Sn is a competing phase."], "structure": {"cell": {"a": 4.354, "c": 10.629}, "sites": [["La", "2g", 0, 0.5, 0.2388], ["Zn", "1a", 0, 0, 0], ["Zn", "1b", 0.5, 0.5, 0], ["Zn", "1c", 0.5, 0.5, 0.5], ["Zn", "2g", 0, 0.5, 0.6477], ["Zn", "2g", 0, 0.5, 0.878], ["Sn", "1d", 0, 0, 0.5]], "relaxed_in": "r²SCAN", "before_relaxation": {"source": "a calculated one from the Alexandria database", "space_group": "P-4m2", "cell": {"a": 4.413, "c": 10.623}, "sites": [["La", "2g", 0, 0.5, 0.2374], ["Zn", "1a", 0, 0, 0], ["Zn", "1b", 0.5, 0.5, 0], ["Zn", "1c", 0.5, 0.5, 0.5], ["Zn", "2g", 0, 0.5, 0.648], ["Zn", "2g", 0, 0.5, 0.8789], ["Sn", "1d", 0, 0, 0.5]]}}, "values": {"formation_energy_eV_per_atom": -0.422, "energy_above_hull_meV_per_atom": 40, "cohesive_energy_eV_per_atom": 2.56, "band_gap_eV": 0.0, "states_at_fermi_level_per_eV_per_atom": 0.41, "unenhanced_sommerfeld_coefficient_mJ_per_K2_per_mol_of_atoms": 0.97, "density_g_per_cm3": 7.04, "volume_Å3_per_atom": 20.15, "magnetic_order": "none", "formation_energy_with_spin_orbit_eV_per_atom": -0.423, "band_gap_with_spin_orbit_eV": 0.0, "states_at_fermi_level_with_spin_orbit_per_eV_per_atom": 0.41, "dimensions_of_bonding": 3, "is_polar": false, "nearest_neighbours_Å": {"Zn–Zn": 2.45, "Zn–Sn": 2.68, "La–Zn": 3.31}, "neighbours": {"La": "14 Zn at 3.31 to 3.53 Å and 2 Sn at 3.53 Å", "Zn1 and Zn2": "8 Zn (4 at 2.53 and 4 at 3.08 Å) and 4 La at 3.34 Å", "Zn3": "4 Zn at 2.68 Å, 4 Sn at 3.08 Å and 4 La at 3.53 Å [distorted cuboctahedron]", "Zn4": "3 Zn (1 at 2.45 and 2 at 2.68 Å), 2 Sn at 2.68 Å and 4 La at 3.31 Å", "Zn5": "5 Zn (1 at 2.45 and 4 at 2.53 Å) and 4 La at 3.32 Å", "Sn": "8 Zn (4 at 2.68 and 4 at 3.08 Å) and 4 La at 3.53 Å [distorted cuboctahedron]"}, "lowest_mixture_of_other_formulas": [{"formula": "La3Zn22", "space_group": "I4_1/amd", "share_of_atoms": 0.5, "formation_energy_eV_per_atom": -0.314, "structure_is_from": "the Materials Project"}, {"formula": "LaZnSn", "space_group": "P6_3/mmc", "share_of_atoms": 0.3, "formation_energy_eV_per_atom": -0.77, "structure_is_from": "the Materials Project"}, {"formula": "LaZn4", "space_group": "Cmcm", "share_of_atoms": 0.2, "formation_energy_eV_per_atom": -0.372, "structure_is_from": "the Materials Project"}], "energy_above_that_mixture_meV_per_atom": 40}, "notes_on_the_results": {"notes": ["No lower state came from starting with parallel or opposed spins."]}, "run_times": {"relaxation_and_ground_state": ["The learned potential PET-MAD, first guess at the structure, which DFT may not use (10 atoms): 10 s on 4 vCPUs (AMD EPYC).", "r²SCAN single point, 8 runs (10 atoms): from 10 s (192 k-points, light settings) to 39 s (192 k-points, spin-polarised, light settings) on 4 vCPUs (AMD EPYC), summing to 2.7 min.", "r²SCAN single point, 4 runs (20 atoms, spin-polarised, light settings): from 12 s (98 k-points) to 25 s (96 k-points) on 16 vCPUs (AMD EPYC), summing to 65 s.", "r²SCAN relaxation (10 atoms, 196 k-points, 6 steps): 30 s on 4 vCPUs (AMD EPYC).", "r²SCAN single point with band energies (10 atoms, 256 k-points, bands at 121 k-points): 13 s on 16 vCPUs (AMD EPYC).", "r²SCAN single point with density of states (10 atoms, 147 k-points, 1,176-point k-mesh for the density of states): 12 s on 16 vCPUs (AMD EPYC).", "r²SCAN+SOC single point with density of states (10 atoms, 147 k-points, 1,176-point k-mesh for the density of states): 33 s on 16 vCPUs (AMD EPYC).", "Together these used 46 vCPU-minutes."]}}